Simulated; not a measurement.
{"formula": "MnAl2Se2S2", "space_group": "C2", "property": "Bader charges", "method": {"name": "r²SCAN, with Bader's analysis of the density", "program": "our DFT code", "known_error": "In our tests on over 100 crystals, our DFT code's and VASP's mean charges of an element differed by 0.01 e in the median, and by about 0.3 e at most, in perchlorates, where our DFT code's match a calculation with all the electrons."}, "notes": ["A Bader charge is not an oxidation state: in a salt it's usually smaller, and in an alloy it also counts how the atoms share the space.", "Our own script averages the atoms' charges, and gives any maximum of the density on a bond between two like atoms of a non-metal or metalloid to those atoms.", "The remaining notes are on the crystal's structure and ground state.", "r²SCAN can choose the wrong magnetic order, or give one to a crystal that really has none."], "caution": "The crystal's structure or ground state is in some doubt; see the notes after the results.", "structure": {"cell": {"a": 7.838, "b": 10.487, "c": 5.538, "beta": 133.85}, "sites": [["Mn", "2a", 0, 0, 0], ["Al", "2a", 0, 0.5057, 0], ["Al", "2b", 0, 0.2635, 0.5], ["Se", "4c", 0.2343, 0.6416, 0.4818], ["S", "4c", 0.2249, 0.3796, 0.9786]], "relaxed_in": "r²SCAN", "starting_structure": "a calculated one from the Open Quantum Materials Database"}, "values": {"mean_charges_e": {"Mn": 1.2, "Al": 2.29, "Se": -1.4, "S": -1.49}, "mean_basin_volumes_Å3": {"Mn": 14.8, "Al": 5.7, "Se": 36.4, "S": 32.6}}, "ground_state": {"method": "r²SCAN", "program": "our DFT code", "energy_above_hull_meV_per_atom": 5, "magnetic_order": "antiferromagnetic"}, "notes_on_the_results": {"notes": ["The remaining notes are on the crystal's structure and ground state.", "Without a U, the gap in r²SCAN of a compound with moments on an open d shell can be several times too narrow."]}, "run_times": {"this_property": ["Our DFT code, r²SCAN single point with Bader charges (14 atoms, 128 k-points, spin-polarised): 55 s on 16 vCPUs (AMD EPYC)."]}}